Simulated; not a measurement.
{"formula": "Na4MgGe2Se6", "space_group": "C2", "property": "relaxed structure and formation energy", "method": {"name": "r²SCAN", "program": "dft", "known_error": "On compounds other than oxides and halides in our tests, it missed measured formation enthalpies by 0.06 eV per atom and volumes by 1.6% on average. Its competing phases and elements may have used one too. Put on one zero, their energies agreed within 0.13 meV per atom in nine of ten, but about one magnetic run in fifty ended in another state."}, "notes": ["A learned potential took the relaxation's first steps, and DFT finished it. No distortion of lower symmetry was looked for, except any that an order of spins or orbitals brings, so the crystal may be unstable against one.", "The hull is built from a list of measured and predicted phases of these elements, in the same method. Most of those were relaxed by a learned potential and then loosely by DFT, which in a few left the potential's cell as it was.", "A label such as Na1 counts that element's sites, in the structure's order.", "The formation energy is relative to bcc Na, hcp Mg, diamond Ge and trigonal Se.", "Our list of phases has no other structure of this formula, so none was compared.", "The gap in r²SCAN is typically 20 to 30% too narrow, by our tests."], "values": {"formation_energy_eV_per_atom": -1.05, "energy_above_hull_meV_per_atom": 0, "cohesive_energy_eV_per_atom": 3.28, "band_gap_eV": 2.34, "gap_is_direct": false, "least_direct_gap_eV": 2.36, "density_g_per_cm3": 3.87, "volume_Å3_per_atom": 24.26, "magnetic_order": "none", "dimensions_of_bonding": 3, "is_polar": true, "nearest_neighbours_Å": {"Ge–Se": 2.35, "Mg–Se": 2.77, "Na–Se": 2.94}, "neighbours": {"Na1": "6 Se (2 at 3.03, 2 at 3.11 and 2 at 3.14 Å) [NaSe₆ octahedron, angles 77 to 107°]", "Na2": "6 Se (2 at 2.97, 2 at 3.09 and 2 at 3.14 Å) [NaSe₆ octahedron, angles 84 to 104°]", "Na3": "6 Se (2 at 2.94, 2 at 3.01 and 2 at 3.04 Å) [NaSe₆ octahedron, angles 83 to 103°]", "Na4": "6 Se (2 at 3.01, 2 at 3.02 and 2 at 3.08 Å) [NaSe₆ octahedron, angles 81 to 102°]", "Mg": "6 Se (2 at 2.77, 2 at 2.82 and 2 at 2.83 Å) [MgSe₆ octahedron, angles 84 to 97°]", "Ge": "3 Se (2 at 2.35 and 1 at 2.38 Å) and 1 Ge at 2.41 Å [GeSe₃, with angles of 106, 113 and 114°]", "Se1, Se2 and Se3": "1 Ge at 2.35 to 2.38 Å, 1 Mg at 2.77 to 2.83 Å and 4 Na at 2.94 to 3.14 Å"}, "shortest_distances_of_other_pairs_Å": {"Na–Ge": 3.47, "Mg–Ge": 3.47, "Na–Na": 3.71}, "lowest_mixture_of_other_formulas": [{"formula": "Na4Ge2Se5", "space_group": "P-1", "share_of_atoms": 0.846, "formation_energy_eV_per_atom": -0.962, "structure_is_from": "the Materials Project"}, {"formula": "MgSe", "space_group": "P6_3mc", "share_of_atoms": 0.154, "formation_energy_eV_per_atom": -1.473, "structure_is_from": "the Materials Project"}], "energy_above_that_mixture_meV_per_atom": -9}, "measured": ["Measured: band gap 2.53 eV.", "Measured: band gap 2.53 eV (UV-vis-NIR diffuse reflectance)."], "structure": {"cell": {"a": 7.74, "b": 11.987, "c": 7.103, "beta": 106.85}, "sites": [["Na", "2a", 0, 0, 0], ["Na", "2a", 0, 0.3093, 0], ["Na", "2a", 0, 0.6753, 0], ["Na", "2b", 0, 0.8465, 0.5], ["Mg", "2b", 0, 0.485, 0.5], ["Ge", "4c", 0.1627, 0.1617, 0.5562], ["Se", "4c", 0.2255, 0.504, 0.2507], ["Se", "4c", 0.2292, 0.6507, 0.7207], ["Se", "4c", 0.2326, 0.3313, 0.7354]], "relaxed_in": "r²SCAN", "before_relaxation": {"source": "a calculated one from the Materials Project", "space_group": "C2", "cell": {"a": 7.821, "b": 12.077, "c": 7.153, "beta": 106.71}, "sites": [["Na", "2a", 0, 0, 0], ["Na", "2a", 0, 0.3089, 0], ["Na", "2a", 0, 0.6756, 0], ["Na", "2b", 0, 0.847, 0.5], ["Mg", "2b", 0, 0.4843, 0.5], ["Ge", "4c", 0.1638, 0.161, 0.5571], ["Se", "4c", 0.2252, 0.5026, 0.2487], ["Se", "4c", 0.228, 0.6498, 0.7216], ["Se", "4c", 0.2325, 0.332, 0.7363]]}}, "notes_on_the_results": {"notes": ["Through their 6 Se, Na1 and Na2 each share edges with 8 Na and 2 Mg, and corners with 2 Na (Na–Se–Na 167 to 174°), 2 Mg and 6 Ge. Through its 6 Se, Na3 shares edges with 8 Na, 2 Mg and 2 Ge, and corners with 2 Na (Na–Se–Na 172°), 2 Mg and 2 Ge. Through its 6 Se, Na4 shares edges with 6 Na, 3 Mg and 2 Ge, and corners with 6 Na (Na–Se–Na 167 to 174°) and 2 Ge. Through its 6 Se, Mg shares edges with 9 Na and 2 Ge, and corners with 6 Na and 2 Ge. Through its 3 Se, Ge shares edges with 2 Na and 1 Mg, and corners with 8 Na and 1 Mg.", "The MgSe in the mixture lies 11 meV per atom below a measured form, which is in space group Fm-3m (COD 9008673).", "The relaxed crystal is itself among the listed phases, one from the Materials Project, and the Materials Project or the COD lists a sample in its space group.", "No moments survive from a start with parallel spins.", "The band gap is indirect, from a point near k = (0.28, 0, 0.19) to a point near k = (0.15, 0, 0.38). At their nearest, the two edges' k-points lie 0.18 Å⁻¹ apart. The least direct gap lies at a point near k = (0.22, 0, 0.34). Here k is in the reciprocal axes of the conventional cell."]}, "run_times": {"relaxation_and_ground_state": ["r²SCAN single point (13 atoms, 30 k-points, spin-polarised): 23 s on 4 vCPUs (AMD EPYC).", "r²SCAN single point (13 atoms, 150 k-points): 12 s on 16 vCPUs (AMD EPYC).", "r²SCAN relaxation (13 atoms, 30 k-points, 5 steps): 27 s on 4 vCPUs (AMD EPYC).", "r²SCAN single point with band energies (13 atoms, 30 k-points, bands at 77 k-points): 12 s on 16 vCPUs (AMD EPYC).", "r²SCAN single point with band energies, 3 runs (13 atoms, 30 k-points): from 17 s (bands at 10 k-points) to 25 s (bands at 28 k-points) on 4 vCPUs (AMD EPYC), summing to 66 s.", "Together these used 14 vCPU-minutes."]}}